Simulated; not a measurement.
{"formula": "SrSnSe2", "space_group": "Cm", "property": "band gap under pressure", "method": {"name": "r²SCAN+rVV10, from cells of slightly less and more volume with the shape and atoms relaxed, at 0 K", "program": "dft", "known_error": "In our tests of r²SCAN on nine mostly stiff crystals without moments, the gap's dE/d ln V was on average 1.0 eV from the measured one and its dE/dP 7 meV per GPa, though a soft crystal's error per GPa can be many times that."}, "notes": ["The slopes leave out spin–orbit coupling, which can change them."], "caution": "Some of these results are doubtful; see the notes after them.", "values": {"gap_slope_with_pressure_meV_per_GPa": -128, "gap_slope_with_log_volume_eV": 4.89, "least_direct_gap_slope_with_log_volume_eV": 4.89, "hydrostatic_bulk_modulus_GPa": 38.2}, "structure": {"cell": {"a": 6.189, "b": 6.137, "c": 6.192, "beta": 89.62}, "sites": [["Sr", "2a", 0, 0, 0], ["Sn", "2a", 0.4827, 0, 0.5201], ["Se", "2a", 0.0305, 0, 0.5023], ["Se", "2a", 0.4986, 0, 0.9703]], "relaxed_in": "r²SCAN+rVV10", "starting_structure": "a calculated one from the Alexandria database"}, "ground_state": {"method": "r²SCAN+rVV10", "program": "dft", "energy_above_hull_meV_per_atom": 18, "band_gap_eV": 0.55, "band_gap_with_spin_orbit_eV": 0.52, "magnetic_order": "none"}, "notes_on_the_results": {"notes": ["With 2% less and more volume (steps of 0.02 in ln V), and the shape and atoms relaxed, the pressure changes by +0.80 and −0.73 GPa, which is a bulk modulus of 38.2 GPa. Each 1% of volume changes a by 0.36%, b by 0.28% and c by 0.36%, and the angles too.", "The r²SCAN+rVV10 gap changes by −99 meV when squeezed and by +97 meV when stretched, so dE/d ln V is 4.89 eV and dE/dP is −128.0 meV per GPa.", "The gap stays direct, so the least direct gap has nearly the same slope.", "Its elastic constants didn't settle whether the structure is mechanically stable, and these results are for it with its symmetry kept.", "The remaining notes are on the crystal's structure and ground state.", "At its size, the gap in r²SCAN+rVV10 is typically 20 to 40% too narrow, by our tests, and can be under half the real one."]}, "run_times": {"this_property": ["r²SCAN+rVV10 relaxation in a fixed cell, 9 runs (4 atoms, 300 k-points): from 8 s (2 steps) to 18 s (4 steps) on 16 vCPUs (AMD EPYC), summing to 98 s.", "r²SCAN+rVV10 single point with band energies, 3 runs (4 atoms, 192 k-points, bands at 76 k-points): 12 to 13 s each on 4 vCPUs (AMD EPYC), summing to 37 s.", "Together these used 29 vCPU-minutes."]}}